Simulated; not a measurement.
{"formula": "Al2Si2O7", "space_group": "C2/m", "property": "spin–orbit splittings at the band edges", "method": {"name": "r²SCAN with spin–orbit coupling", "program": "dft", "known_error": "In our tests on 11 semiconductors with no atom heavier than tellurium, r²SCAN's split-off energies were typically 5% under the measured ones (in Carrier and Wei, arXiv:cond-mat/0403409), while its gaps are usually too narrow, and its spin splittings have had only one test against measurement (Sakano et al., arXiv:1205.3005)."}, "notes": ["The bands, and so the gap, were made self-consistent with spin–orbit coupling, with no atom moved.", "The crystal has an inversion, which with time reversal keeps every level twofold, so no band's spins are split.", "The remaining notes are on the crystal's structure and ground state.", "The gap in r²SCAN is typically 20 to 30% too narrow, by our tests."], "values": {"r²SCAN_gap_without_the_coupling_eV": 6.22, "r²SCAN_gap_with_the_coupling_eV": 6.22, "valence_top_at": "Γ", "conduction_bottom_at": "Γ", "valence_spin_splitting_meV": 0, "valence_spin_splitting_coefficient_α_eV_Å": 0, "conduction_spin_splitting_meV": 0, "conduction_spin_splitting_coefficient_α_eV_Å": 0}, "structure": {"cell": {"a": 6.014, "b": 7.963, "c": 4.63, "beta": 104.07}, "sites": [["Al", "4g", 0, 0.3137, 0], ["Si", "4i", 0.233, 0, 0.4004], ["O", "2c", 0, 0, 0.5], ["O", "4i", 0.413, 0, 0.7333], ["O", "8j", 0.2307, 0.1702, 0.2038]], "relaxed_in": "r²SCAN", "starting_structure": "a calculated one from the Open Quantum Materials Database"}, "ground_state": {"method": "r²SCAN", "program": "dft", "energy_above_hull_meV_per_atom": 81, "magnetic_order": "none"}, "notes_on_the_results": {"notes": ["Without the coupling, neither edge is a threefold level that lies clear of the other bands, so no split-off energy is given.", "The remaining notes are on the crystal's structure and ground state.", "Another structure of this formula, one from the Materials Project in space group C2/c, lies 73 meV per atom below the crystal."]}, "run_times": {"this_property": ["r²SCAN+SOC single point with band energies (11 atoms, 80 k-points, with a search for the band edges over many further k-points): 8 s on 16 vCPUs (AMD EPYC)."]}}